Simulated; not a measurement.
{"formula": "Sc6ReO12", "space_group": "R-3", "property": "relaxed structure and formation energy", "method": {"name": "r²SCAN", "program": "dft", "known_error": "On oxides and halides in our tests, it missed measured formation enthalpies by 0.07 eV per atom and volumes by 1% on average. Its competing phases and elements may have used any of our builds. Put on one zero, their energies agreed within 0.13 meV per atom in nine of ten, but about one magnetic run in fifty ended in another state."}, "notes": ["A learned potential took the relaxation's first steps, and DFT finished it. No distortion of lower symmetry was looked for, except any that an order of spins or orbitals brings, so the crystal may be unstable against one.", "The values with spin–orbit coupling rest on a further run, with no atom moved and the spins started along c. All the others leave it out.", "The hull is built from a list of measured and predicted phases of these elements, in the same method. Most of those were relaxed by a learned potential and then loosely by DFT, which in a few left the potential's cell as it was.", "In our tests the cohesive energies of 22 transition metals missed by 0.4 eV per atom on average, and a compound carries its elements' errors in proportion.", "A label such as O1 counts that element's sites, in the structure's order.", "The formation energy is relative to hcp Sc (ferromagnetic in r²SCAN, unlike the real metal; the moments lower that metal by about 40 meV per Sc atom), hcp Re and O₂ molecules.", "Our list of phases has no other structure of this formula, so none was compared.", "Its gap is called direct or indirect in the zone of the magnetic cell, which is twice as large as the crystal's primitive cell and folds its bands.", "The magnetic orders were compared without spin–orbit coupling, which is strong on Re, and can change which is lowest.", "r²SCAN can choose the wrong magnetic order, or give one to a crystal that really has none."], "caution": "Some of these results are doubtful; see the notes after them.", "values": {"formation_energy_eV_per_atom": -3.403, "energy_above_hull_meV_per_atom": 14, "cohesive_energy_eV_per_atom": 6.87, "band_gap_eV": 0.57, "gap_is_direct": false, "least_direct_gap_eV": 0.6, "density_g_per_cm3": 5.01, "volume_Å3_per_atom": 11.31, "magnetic_order": "antiferromagnetic", "kind_of_order_is_decided_in_this_method": false, "net_moment_μB_per_formula_unit": 0.0, "formation_energy_with_spin_orbit_eV_per_atom": -3.401, "band_gap_with_spin_orbit_eV": 0.5, "dimensions_of_bonding": 3, "is_polar": false, "nearest_neighbours_Å": {"Re–O": 1.92, "Sc–O": 2.04}, "neighbours": {"Sc": "7 O (6 at 2.04 to 2.21 and 1 at 2.69 Å)", "Re": "6 O at 1.92 Å [ReO₆ octahedron, angles 86 to 94°]", "O1": "1 Re at 1.92 Å and 3 Sc (1 at 2.17, 1 at 2.21 and 1 at 2.69 Å)", "O2": "4 Sc at 2.04 to 2.15 Å"}, "shortest_distances_of_other_pairs_Å": {"Sc–Sc": 3.25, "Sc–Re": 3.46}, "lowest_mixture_of_other_formulas": [{"formula": "Sc2O3", "space_group": "Ia-3", "share_of_atoms": 0.789, "formation_energy_eV_per_atom": -3.857, "structure_is_from": "the Materials Project"}, {"formula": "ReO3", "space_group": "Pm-3m", "share_of_atoms": 0.21, "formation_energy_eV_per_atom": -1.765, "structure_is_from": "the Materials Project"}], "energy_above_that_mixture_meV_per_atom": 14}, "structure": {"cell": {"a": 9.25, "c": 8.698}, "sites": [["Sc", "18f", 0.0329, 0.2489, 0.6401], ["Re", "3a", 0, 0, 0], ["O", "18f", 0.0243, 0.1858, 0.8818], ["O", "18f", 0.0245, 0.217, 0.3945]], "relaxed_in": "r²SCAN", "before_relaxation": {"source": "a calculated one from the Materials Project", "space_group": "R-3", "cell": {"a": 9.343, "c": 8.778}, "sites": [["Sc", "18f", 0.0316, 0.2478, 0.6395], ["Re", "3a", 0, 0, 0], ["O", "18f", 0.0212, 0.1848, 0.8809], ["O", "18f", 0.0238, 0.2164, 0.3942]]}}, "notes_on_the_results": {"notes": ["The lowest orders that were compared lie within 1 meV per magnetic atom of each other, so in this method the crystal would order only below about 10 K, if at all, unless other pairs of spins couple more strongly.", "Through its 7 O, Sc shares edges with 8 Sc and 1 Re, and corners with 2 Sc and 1 Re. Through its 6 O, Re shares edges with 6 Sc, and corners with 6 Sc.", "The relaxed crystal is itself among the listed phases, one from the Materials Project, and the Materials Project or the COD lists a sample in its space group.", "The magnetic order is undecided, since the lowest states are too close to rank with confidence.", "The gap depends on the order: in r²SCAN and on the same k-points, another state, with a net moment of 1.0 μB per formula unit, has a gap that is 0.15 eV narrower.", "Without a U, the gap in r²SCAN of a compound with moments on an open d shell can be several times too narrow."]}, "run_times": {"relaxation_and_ground_state": ["r²SCAN single point, 3 runs (19 atoms): from 7 s (4×4×4 k-mesh, light settings) to 19 s (54 k-points, spin-polarised) on 4 vCPUs (AMD EPYC), summing to 37 s.", "r²SCAN single point, 5 runs (spin-polarised): from 9 s (19 atoms, 160 k-points) to 27 s (38 atoms, 32 k-points, light settings) on 16 vCPUs (AMD EPYC), summing to 76 s.", "r²SCAN relaxation (19 atoms, 100 k-points, spin-polarised, 6 steps): 12 s on 16 vCPUs (AMD EPYC).", "r²SCAN single point with band energies, 3 runs (38 atoms, spin-polarised): from 15 s (32 k-points, bands at 10 k-points) to 42 s (80 k-points, bands at 71 k-points) on 16 vCPUs (AMD EPYC), summing to 74 s.", "r²SCAN+SOC single point with band energies (38 atoms, 32 k-points, bands at 10 k-points): 4.4 min on 16 vCPUs (AMD EPYC).", "Together these used 1.9 vCPU-hours."]}}